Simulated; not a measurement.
{"formula": "EuS", "space_group": "Fm-3m", "property": "the elastic constants, and the bulk, shear and Young's moduli", "method": {"name": "small strains, starting from the crystal as relaxed in AM05", "program": "VASP 6.6.1", "run_in": "AM05", "as_run": ["VASP strained the relaxed crystal, in AM05."], "in_general": "The cell is strained slightly along each independent direction, its atoms are relaxed, and the elastic constants are read from the stresses, in the ground state's own method and magnetic order. The moduli are Hill's means for a dense polycrystal at 0 K. They say how a perfect crystal gives at first, and nothing of when it yields or breaks. Our DFT code, VASP or ABINIT gives the forces and stresses, and our own scripts fit the constants to them. Outside our DFT code they also relax the atoms, and they correct VASP's stress for its cutoff.", "caveats": ["The ground state's runs didn't search the filling of the open d or f shell, so a state of lower energy, perhaps with a gap, may have been missed."]}, "notes": ["VASP strained the relaxed crystal, in AM05."], "values": {"bulk_modulus_in_GPa": 58, "shear_modulus_in_GPa": 43, "Young's_modulus_in_GPa": 104}, "structure": {"cell": {"a": 5.739}, "sites": [["Eu", "4a", 0, 0, 0], ["S", "4b", 0.5, 0.5, 0.5]], "relaxed_in": "AM05", "starting_structure": "a measured one from the Crystallography Open Database"}, "notes_on_the_results": {"notes": ["Elastic constants in GPa (atoms relaxed under strains of about 2%): C₁₁ = 156, C₁₂ = 9.2, C₄₄ = 30.1.", "A polycrystal, by Hill's mean: bulk modulus 58.2 GPa, shear modulus 43.5 GPa, Young's modulus 104 GPa, Poisson's ratio 0.20."]}, "run_times": {"this_calculation": ["The learned potential PET-OMat, finite-difference Hessian to precondition DFT's relaxation, 3 runs (2 atoms): 1 s each on 4 vCPUs (AMD EPYC), summing to 3 s.", "VASP, AM05 relaxation in a fixed cell for the elastic constants, 3 runs (2 atoms, 20×20×20 k-mesh, spin-polarised, 1 step): 62 s to 6.5 min each on 16 vCPUs (AMD EPYC), summing to 14 min.", "Together these used 3.6 vCPU-hours."]}}